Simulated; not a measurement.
{"formula": "Ni5Ga3", "space_group": "Cmmm", "property": "surface energy and work function", "of": {"face": "(1 1 0)", "termination": "half a plane of NiGa, with Ni at 1.12 Å beneath it as cut"}, "method": {"name": "r²SCAN on a slab", "program": "dft", "known_error": "In our r²SCAN tests, work functions were 0.2 eV too low on average and up to 0.7 (37 faces of 16 crystals), and five elements' mean surface energies within 21% of measurement; compounds' are untested."}, "notes": ["The slab has no spin, so any moment that Ni would take up at the face is left out.", "The surface stress is rough: in our test on one face of a metal, it went from 0.8 to 1.9 N/m with the mesh and the thickness.", "The cut leaves half of one plane on each side, and a face that ends in a whole plane can have very different values.", "The cut breaks 37.8 Ni–Ga (2.38 to 2.58 Å), 16.2 Ni–Ni (2.50 to 2.63 Å) and 10.8 Ga–Ga (2.79 Å) bonds per nm², for the two new faces together.", "The slab is bare and stoichiometric. A learned potential (PET-OMat) chose its cut and starting positions, from which r²SCAN relaxed it. A reconstruction may have been missed, and no other thickness was tried."], "structure": {"cell": {"a": 6.686, "b": 7.436, "c": 3.699}, "sites": [["Ni", "2a", 0, 0, 0], ["Ni", "4e", 0.25, 0.25, 0], ["Ni", "4h", 0.2749, 0, 0.5], ["Ga", "2b", 0.5, 0, 0], ["Ga", "4j", 0, 0.219, 0.5]], "relaxed_in": "r²SCAN", "starting_structure": "a measured one from the Crystallography Open Database", "slab": {"atoms": 48, "thickness_A": 14.9, "surface_cell": {"a": 5.0, "b": 7.4, "gamma": 90.0}}}, "values": {"surface_energy_J_per_m2": 1.84, "work_function_eV": 4.73, "tensile_surface_stress_averaged_over_directions_N_per_m": 3.1, "outer_atoms_move_out_from_slab_middle_A": {"Ga": -0.01, "Ni": -0.27}}, "ground_state": {"method": "r²SCAN", "program": "dft", "energy_above_hull_meV_per_atom": 0, "magnetic_order": "none"}, "notes_on_the_results": {"notes": ["Another cut of this face gives 1.88 J/m², as the mean of its two sides."]}, "run_times": {"this_property": ["The learned potential PET-OMat, first guess at the structure, which DFT may not use (8 atoms): 10 s on 4 vCPUs (Intel Xeon).", "The learned potential PET-OMat, screening and relaxations of candidate slabs, 3 runs (at most 112 atoms): from 41 s (1 face) to 3.0 min (12 faces) on 16 vCPUs, summing to 4.6 min.", "r²SCAN relaxation in a fixed cell, 5 runs (cell with vacuum): from 36 s (24 atoms, 60 k-points, 5 steps) to 74 s (48 atoms, 40 k-points, 5 steps) on 16 vCPUs (AMD EPYC), summing to 4.0 min.", "r²SCAN single point, 7 runs: from 18 s (8 atoms, 2,310 k-points) to 82 s (48 atoms, 88 k-points, cell with vacuum) on 16 vCPUs (AMD EPYC), summing to 5.6 min.", "r²SCAN single point, 2 runs (8 atoms): 33 s (2,430 k-points) and 72 s (2,464 k-points) on 4 vCPUs (Intel Xeon 6975P-C).", "r²SCAN single point (16 atoms, 1,232 k-points): 49 s on 16 vCPUs (AMD EPYC).", "Together these used 4.2 vCPU-hours.", "These runs were for 5 cuts of its faces together."]}}